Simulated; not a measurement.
{"formula": "LaNdCl6", "space_group": "P-6", "property": "band gap", "method": {"name": "HSE06, without phonons or spin–orbit coupling", "program": "our DFT code"}, "notes": ["Real 4f levels can lie within the gap, and absorb light below it.", "The remaining notes are on the crystal's structure and ground state.", "Nd is calculated as trivalent, with its 4f electrons held in the core, so their moment and levels are left out. Its PAW file is pslibrary's, regenerated with an added f projector that was set by agreement with VASP."], "values": {"band_gap_eV": 5.69, "gap_type": "indirect, but nearly direct", "valence_top_at": "M", "conduction_bottom_at": "Γ", "least_direct_gap_eV": 5.7, "least_direct_gap_at": "Γ"}, "structure": {"cell": {"a": 7.424, "c": 4.314}, "sites": [["La", "1a", 0, 0, 0], ["Nd", "1d", "1/3", "2/3", 0.5], ["Cl", "3j", 0.0552, 0.4224, 0], ["Cl", "3k", 0.2829, 0.2513, 0.5]], "relaxed_in": "r²SCAN+rVV10", "starting_structure": "a calculated one from the Open Quantum Materials Database"}, "ground_state": {"method": "r²SCAN+rVV10", "program": "our DFT code", "energy_above_hull_meV_per_atom": 2, "band_gap_eV": 4.5, "magnetic_order_without_4f_moments": "none"}, "notes_on_the_results": {"on_the_method": {"known_error": "In our tests on ten ionic halides to which it gave 4 to 6 eV, HSE06 was 1.1 to 2.6 eV narrower than the measured band gap."}}, "run_times": {"this_property": ["Our DFT code, HSE06 single point with band energies (8 atoms, 45 k-points, bands at 4 k-points): 63 s on 16 vCPUs (Intel Xeon)."]}}